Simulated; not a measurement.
{"formula": "MgHf2Zr3N6", "space_group": "C2/m", "property": "orbital make-up of the electronic states", "method": {"name": "r²SCAN, with Löwdin's projections of the states", "program": "our DFT code", "known_error": "In our tests on 61 crystals, our DFT code and VASP agreed within 0.05 eV on a centre and 1 point on a share nine times in ten, but another choice of orbitals often changes a share by 10 to 60% of itself, and typically moves a centre by 0.1 eV, or by 0.3 for an early metal's d and 0.7 for a metal's p."}, "notes": ["Our DFT code projects the states on free atoms' orbitals, made orthogonal by Löwdin's method, and our own script averages over energy, so counts and shares are approximate.", "A shell's centre is the mean energy of the middle 80% of its filled states, over all its element's atoms, and its marks are the means around their 10% and 90% points. Its count includes its share of the bonds, so a formally empty shell has one too.", "What a shell has below the lowest energy that is counted, as in the 2s bands of N, O and F, is left out, so its count can be short.", "Energies are from the Fermi level, and states are counted down to −12 eV. A shell may have gaps between its marks, so its centre is a mean and needn't be a level. Weight in a distant band can pull a mark far out, and the centre too.", "Densities of states are of both spins, and are converged to about 5%, except beside narrow peaks and in dips. Those at the Fermi level are averaged over about 0.1 eV, so beside a steep edge they take in its tail.", "The rest of the states lies in shells that aren't named, such as most elements' outer s, or in no orbital, as between the atoms. Most metals' empty p shells aren't projected on, so their neighbours' counts and shares take in part of that weight.", "These states are calculated without spin–orbit coupling, which would split Hf 5d."], "values": {"filled_shells": {"Hf 5d": {"electrons_per_atom": 2.3, "centre_eV": -4.7, "lower_mark_eV": -7.0, "upper_mark_eV": -0.8}, "Zr 4d": {"electrons_per_atom": 2.4, "centre_eV": -4.2, "lower_mark_eV": -6.8, "upper_mark_eV": -0.5}, "N 2p": {"electrons_per_atom": 4.2, "centre_eV": -5.05, "lower_mark_eV": -6.8, "upper_mark_eV": -3.4}}, "states_at_the_fermi_level_per_eV_per_atom": 0.25, "mean_states_per_eV_per_atom_in_ranges_from_the_fermi_level": {"−1.5 to 0 eV": 0.18, "−0.3 to 0 eV": 0.25, "0 to 0.3 eV": 0.25, "0 to 1.5 eV": 0.3}, "shares_at_the_fermi_level_percent": {"Zr 4d": 56, "Hf 5d": 22, "N 2p": 20, "the rest": 3}, "states_at_the_fermi_level_per_eV_per_atom_of_its_element": {"Hf 5d": 0.32, "Zr 4d": 0.55, "N 2p": 0.097}}, "structure": {"cell": {"a": 5.537, "b": 9.6, "c": 5.567, "beta": 109.4}, "sites": [["Mg", "2a", 0, 0, 0], ["Hf", "4g", 0, 0.3342, 0], ["Zr", "2d", 0, 0.5, 0.5], ["Zr", "4h", 0, 0.1623, 0.5], ["N", "4i", 0.2514, 0, 0.7628], ["N", "8j", 0.2473, 0.1663, 0.2439]], "relaxed_in": "r²SCAN", "starting_structure": "a calculated one from the Alexandria database"}, "ground_state": {"method": "r²SCAN", "program": "our DFT code", "energy_above_hull_meV_per_atom": 25, "magnetic_order": "none"}, "notes_on_the_results": {"notes": ["Within 1.5 eV of the Fermi level the density of states, per eV and atom and averaged over about 0.1 eV, is highest (0.43) at +1.25 eV. Within 1.5 eV of the Fermi level it is lowest (0.096) at the lower end of that range."]}, "run_times": {"this_property": ["Our DFT code, r²SCAN single point with density of states (12 atoms, 448 k-points, 2,548-point k-mesh for the density of states): 52 s on 16 vCPUs (AMD EPYC)."]}}